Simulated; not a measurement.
{"formula": "Li3ScU2S6", "space_group": "C2/m", "property": "magnetic ground state among collinear orders", "method": {"name": "r²SCAN", "program": "dft", "known_error": "On compounds of Ce, Yb and the actinides in our tests, it told rightly whether a magnet has a net moment or is an antiferromagnet in 29 of 41, and gave moments to 30 of 43 that have no magnetic order. Its competing phases and elements may have used any of our builds. Put on one zero, their energies agreed within 0.13 meV per atom in nine of ten, but about one magnetic run in fifty ended in another state."}, "notes": ["The moments are spins alone, and a site's is that within a sphere whose radius is about 0.4 of its atom's shortest bond.", "The values with spin–orbit coupling rest on a further run, with no atom moved and the spins started along c. All the others leave it out. A small change in an actinide's spin doesn't show that the coupling matters little.", "The polarisation is averaged over about 0.1 eV.", "A partly filled 5f shell has several states in r²SCAN, and a calculation can end in one that is up to 0.1 eV per atom above the lowest, with another gap and another ranking of the magnetic orders.", "The moments on uranium are the spins alone, without the orbital moment, which opposes the spin and is usually as large or larger. The real moments on uranium, and their order, may be quite different, or they may vanish.", "r²SCAN can give a metal moments that are too large, or that the real one lacks, and can choose the wrong order."], "caution": "Some of these results are doubtful; see the notes after them.", "structure": {"cell": {"a": 6.738, "b": 11.732, "c": 6.562, "beta": 109.43}, "sites": [["Li", "2a", 0, 0, 0], ["Li", "4g", 0, 0.3479, 0], ["Sc", "2d", 0, 0.5, 0.5], ["U", "4h", 0, 0.1681, 0.5], ["S", "4i", 0.2632, 0, 0.7474], ["S", "8j", 0.2395, 0.3427, 0.7515]], "relaxed_in": "r²SCAN", "starting_structure": "a calculated one from the Alexandria database"}, "values": {"magnetic_order": "ferromagnetic", "kind_of_order_is_decided_in_this_method": false, "net_moment_μB_per_formula_unit": 6.0, "magnetisation_T": 0.29, "site_moments_μB": {"Sc": 0.15, "U": 2.46}, "spin_polarisation_at_fermi_level_percent": 100, "whole_band_gap_of_the_insulating_spin_eV": 2.76, "with_spin_orbit": {"sizes_of_spin_moments_μB": {"Sc": 0.17, "U": 2.32}, "net_spin_moment_μB_per_formula_unit": 5.77}, "without_it_on_the_same_k_points": {"sizes_of_spin_moments_μB": {"Sc": 0.15, "U": 2.46}, "net_spin_moment_μB_per_formula_unit": 6.0}, "list_of_orders_from_another_structure_or_filling": [{"order": "spins opposed in half of the U–U pairs at 3.88 Å, none at 3.98 Å and none at 6.54 Å", "energy_meV_per_magnetic_atom": -26}, {"order": "spins opposed in half of the U–U pairs at 3.88 Å, none at 3.98 Å and all at 6.54 Å", "energy_meV_per_magnetic_atom": -26}, {"order": "spins opposed in half of the U–U pairs at 3.88 Å, none at 3.98 Å and half at 6.54 Å", "energy_meV_per_magnetic_atom": -20}, {"order": "spins opposed in half of the U–U pairs at 3.88 Å, all at 3.98 Å and none at 6.54 Å", "energy_meV_per_magnetic_atom": -13.9}, {"order": "parallel spins", "energy_meV_per_magnetic_atom": 0}, {"order": "spins opposed in all of the U–U pairs at 3.88 Å, none at 3.98 Å and all at 6.54 Å", "energy_meV_per_magnetic_atom": 1.6}]}, "ground_state": {"method": "r²SCAN", "program": "dft", "energy_above_hull_meV_per_atom": 45}, "notes_on_the_results": {"notes": ["By their coarse meshes of k-points, the list's energies can be several meV off.", "The magnetic order is undecided, since an order that lay near or below parallel spins in rougher runs has no final run on this structure. The values are for the lowest that has one.", "This is the lowest state found from 14 collinear starts. The list's distances and energies, per U, are from rougher runs with fewer k-points, on the structure to which parallel spins first relaxed. With the two compared states relaxed and with the full k-points, the best other state lies 23 meV per U higher. The list leaves out further states, from −11.8 up.", "Parallel spins gain 48 meV per U by a distortion that changes the crystal's symmetry, to which an opposed order led. Much of that gain may come from another filling of the f orbitals, and not from the atoms' moves.", "Another order, which lay 20 meV per U below parallel spins in the rougher runs, has no final run on this state's structure. So their lead may be smaller.", "The list is from before parallel spins gained 48 meV per U, so its differences hold much of that gain, and aren't couplings of the spins.", "It is a half-metal, with its gap in the minority spin. r²SCAN puts the filled 5f levels of uranium too high and the empty ones too low, which can close a gap, and then makes its magnetic order and spin polarisation unreliable.", "The ground state's bands, in r²SCAN, touch or overlap only slightly, and that functional can close a real gap.", "Spin–orbit coupling takes the ground state's density of states at the Fermi level from 0.12 to 0.08 per eV per atom."]}}